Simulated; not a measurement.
{"formula": "ZnInP", "space_group": "R-3m", "property": "orbital make-up of the electronic states", "method": {"name": "r²SCAN, with Löwdin's projections of the states", "program": "our DFT code", "known_error": "In our tests on 61 crystals, our DFT code and VASP agreed within 0.05 eV on a centre and 1 point on a share nine times in ten, but another choice of orbitals often changes a share by 10 to 60% of itself, and typically moves a centre by 0.1 eV, or by 0.3 for an early metal's d and 0.7 for a metal's p."}, "notes": ["Our DFT code projects the states on free atoms' orbitals, made orthogonal by Löwdin's method, and our own script averages over energy, so counts and shares are approximate.", "A shell's centre is the mean energy of the middle 80% of its filled states, over all its element's atoms, and its marks are the means around their 10% and 90% points. Its count includes its share of the bonds, so a formally empty shell has one too.", "In our tests against measurement (in arXiv:1505.05245 and arXiv:2007.11150), r²SCAN put the d states of Zn and Cd 1.6 to 3.2 eV too high.", "Energies are from the Fermi level, and states are counted down to −17 eV. A shell may have gaps between its marks, so its centre is a mean and needn't be a level. Weight in a distant band can pull a mark far out, and the centre too.", "Densities of states are of both spins, and are converged to about 5%, except beside narrow peaks and in dips. Those at the Fermi level are averaged over about 0.1 eV, so beside a steep edge they take in its tail.", "The rest of the states lies in shells that aren't named, such as most elements' outer s, or in no orbital, as between the atoms. Most metals' empty p shells aren't projected on, so their neighbours' counts and shares take in part of that weight.", "These states are calculated without spin–orbit coupling, which would split In 5p."], "structure": {"cell": {"a": 3.965, "c": 27.689}, "sites": [["Zn", "6c", 0, 0, 0.1353], ["In", "6c", 0, 0, 0.3744], ["P", "6c", 0, 0, 0.2269]], "relaxed_in": "r²SCAN", "starting_structure": "a calculated one from the Alexandria database"}, "values": {"filled_shells": {"Zn 3d": {"electrons_per_atom": 10.0, "centre_eV": -7.94, "lower_mark_eV": -8.3, "upper_mark_eV": -7.3}, "In 5s": {"electrons_per_atom": 1.4, "centre_eV": -4.64, "lower_mark_eV": -8.5, "upper_mark_eV": -1.2}, "In 5p": {"electrons_per_atom": 1.5, "centre_eV": null, "lower_mark_eV": null, "upper_mark_eV": -1.1}, "P 3p": {"electrons_per_atom": 4.4, "centre_eV": -3.71, "lower_mark_eV": -7.3, "upper_mark_eV": -1.4}}, "states_at_the_fermi_level_per_eV_per_atom": 0.19, "mean_states_per_eV_per_atom_in_ranges_from_the_fermi_level": {"−1.5 to 0 eV": 0.2, "−0.3 to 0 eV": 0.15, "0 to 0.3 eV": 0.23, "0 to 1.5 eV": 0.31}, "shares_at_the_fermi_level_percent": {"In 5p": 37, "In 5s": 23, "P 3p": 20, "Zn 3d": 1, "the rest": 20}, "states_at_the_fermi_level_per_eV_per_atom_of_its_element": {"Zn 3d": 0.005, "In 5s": 0.13, "In 5p": 0.21, "P 3p": 0.11}}, "ground_state": {"method": "r²SCAN", "program": "our DFT code", "energy_above_hull_meV_per_atom": 105, "magnetic_order": "none"}, "notes_on_the_results": {"notes": ["Part of In 5p lies far down, among the s bands, which pull its lower mark down to −11.3 eV, and can pull its centre too, which comes out at −4.84 eV, so neither is given as a value.", "Within 1.5 eV of the Fermi level the density of states, per eV and atom and averaged over about 0.1 eV, is highest (0.46) at the upper end of that range. Within 1.5 eV of the Fermi level it is lowest (0.12) at −0.65 eV."]}, "run_times": {"this_property": ["Our DFT code, r²SCAN single point with density of states (6 atoms, 10×10×10 k-mesh, 19×19×19 k-mesh for the density of states): 18 s on 16 vCPUs (Intel Xeon)."]}}